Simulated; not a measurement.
{"formula": "Sc2SiO5", "space_group": "I4_1/amd", "property": "infrared spectrum", "method": {"name": "r²SCAN, from the harmonic vibrations at Γ and the Born charges", "program": "dft", "known_error": "In our tests of r²SCAN on 200 measured infrared and Raman lines of 41 crystals, half of the frequencies were within 1.6% and nine in ten within 7%, soft ones worst, but no intensity was compared with a measurement."}, "notes": ["By symmetry, the optical modes are 2A1g + 4B1g + B2g + 5Eg, seen in Raman spectra alone; 5A2u + 7Eu, seen in infrared spectra alone; and 2A1u + A2g + 2B1u + 4B2u, seen in neither.", "Only a few kinds of bond are examined in naming a mode's motion, so it may also stretch others.", "The lines are at their harmonic, transverse frequencies. Stability away from Γ wasn't calculated. Intensities are areas, averaged over directions and for a mole of the formula as it's written. A relative one has the largest as 100, and is null where symmetry forbids the line. Brackets give the direction of the field that is absorbed. Only the main shares of the kinetic energy are given.", "The remaining notes are on the crystal's structure and ground state.", "The gap in r²SCAN is typically 20 to 30% too narrow, by our tests."], "caution": "Some of these results are doubtful; see the notes after them.", "values": {"infrared_active_lines": 12, "strongest_line_cm-1": 877, "its_intensity_km_per_mol": 2675, "total_intensity_km_per_mol": 8949, "highest_polar_longitudinal_frequency_cm-1": 1016, "lines": [{"frequency_cm-1": 114, "symmetry": "Eu (⊥ c)", "relative_intensity": 0, "raman_active": false, "kinetic_energy": "O 52%, Sc 47%"}, {"frequency_cm-1": 130, "symmetry": "B1u", "relative_intensity": null, "raman_active": false, "kinetic_energy": "Sc 91%"}, {"frequency_cm-1": 140, "symmetry": "Eu (⊥ c)", "relative_intensity": 2, "raman_active": false, "kinetic_energy": "Sc 81%, O 17%"}, {"frequency_cm-1": 163, "symmetry": "Eg", "relative_intensity": null, "raman_active": true, "kinetic_energy": "O 96%", "motion": "turns SiO₄ groups"}, {"frequency_cm-1": 173, "symmetry": "A1u", "relative_intensity": null, "raman_active": false, "kinetic_energy": "Sc 99%"}, {"frequency_cm-1": 223, "symmetry": "B1g", "relative_intensity": null, "raman_active": true, "kinetic_energy": "O 74%, Si 26%", "motion": "shifts SiO₄ groups"}, {"frequency_cm-1": 231, "symmetry": "A2u (∥ c)", "relative_intensity": 29, "raman_active": false, "kinetic_energy": "Sc 53%, O 40%"}, {"frequency_cm-1": 246, "symmetry": "Eu (⊥ c)", "relative_intensity": 9, "raman_active": false, "kinetic_energy": "Sc 58%, O 38%"}, {"frequency_cm-1": 289, "symmetry": "A2g", "relative_intensity": null, "raman_active": false, "kinetic_energy": "O 100%", "motion": "turns SiO₄ groups"}, {"frequency_cm-1": 293, "symmetry": "B2u", "relative_intensity": null, "raman_active": false, "kinetic_energy": "O 59%, Sc 41%", "motion": "bends SiO₄ groups"}, {"frequency_cm-1": 320, "symmetry": "B1u", "relative_intensity": null, "raman_active": false, "kinetic_energy": "O 91%", "motion": "turns SiO₄ groups"}, {"frequency_cm-1": 323, "symmetry": "Eu (⊥ c)", "relative_intensity": 27, "raman_active": false, "kinetic_energy": "O 69%, Sc 25%", "motion": "stretches Sc–O"}, {"frequency_cm-1": 332, "symmetry": "A1g", "relative_intensity": null, "raman_active": true, "kinetic_energy": "O 100%", "motion": "bends SiO₄ groups"}, {"frequency_cm-1": 338, "symmetry": "Eg", "relative_intensity": null, "raman_active": true, "kinetic_energy": "O 74%, Si 26%", "motion": "shifts SiO₄ groups"}, {"frequency_cm-1": 362, "symmetry": "Eu (⊥ c)", "relative_intensity": 92, "raman_active": false, "kinetic_energy": "O 74%, Sc 25%", "motion": "stretches Sc–O"}, {"frequency_cm-1": 401, "symmetry": "Eg", "relative_intensity": null, "raman_active": true, "kinetic_energy": "O 88%"}, {"frequency_cm-1": 406, "symmetry": "B2u", "relative_intensity": null, "raman_active": false, "kinetic_energy": "Sc 59%, O 41%"}, {"frequency_cm-1": 410, "symmetry": "A2u (∥ c)", "relative_intensity": 2, "raman_active": false, "kinetic_energy": "Sc 41%, O 39%, Si 21%", "motion": "bends SiO₄ groups"}, {"frequency_cm-1": 433, "symmetry": "B2g", "relative_intensity": null, "raman_active": true, "kinetic_energy": "O 100%", "motion": "bends SiO₄ groups"}, {"frequency_cm-1": 456, "symmetry": "A1u", "relative_intensity": null, "raman_active": false, "kinetic_energy": "O 99%", "motion": "bends SiO₄ groups"}, {"frequency_cm-1": 469, "symmetry": "A2u (∥ c)", "relative_intensity": 40, "raman_active": false, "kinetic_energy": "O 92%", "motion": "stretches Sc–O"}, {"frequency_cm-1": 520, "symmetry": "B1g", "relative_intensity": null, "raman_active": true, "kinetic_energy": "O 62%, Si 38%", "motion": "bends SiO₄ groups"}, {"frequency_cm-1": 533, "symmetry": "B2u", "relative_intensity": null, "raman_active": false, "kinetic_energy": "Sc 97%"}, {"frequency_cm-1": 536, "symmetry": "A2u (∥ c)", "relative_intensity": 0, "raman_active": false, "kinetic_energy": "Sc 58%, O 21%, Si 21%", "motion": "stretches Sc–O"}, {"frequency_cm-1": 552, "symmetry": "Eu (⊥ c)", "relative_intensity": 2, "raman_active": false, "kinetic_energy": "O 52%, Si 31%, Sc 17%", "motion": "bends SiO₄ groups"}, {"frequency_cm-1": 576, "symmetry": "Eg", "relative_intensity": null, "raman_active": true, "kinetic_energy": "O 78%, Si 22%", "motion": "bends SiO₄ groups"}, {"frequency_cm-1": 591, "symmetry": "B1g", "relative_intensity": null, "raman_active": true, "kinetic_energy": "O 92%", "motion": "stretches Sc–O"}, {"frequency_cm-1": 866, "symmetry": "A2u (∥ c)", "relative_intensity": 32, "raman_active": false, "kinetic_energy": "O 67%, Si 33%", "motion": "stretches Si–O antisymmetrically"}, {"frequency_cm-1": 877, "symmetry": "Eu (⊥ c)", "relative_intensity": 100, "raman_active": false, "kinetic_energy": "O 59%, Si 41%", "motion": "stretches Si–O antisymmetrically"}, {"frequency_cm-1": 898, "symmetry": "Eg", "relative_intensity": null, "raman_active": true, "kinetic_energy": "O 63%, Si 37%", "motion": "stretches Si–O antisymmetrically"}, {"frequency_cm-1": 913, "symmetry": "B2u", "relative_intensity": null, "raman_active": false, "kinetic_energy": "O 97%", "motion": "stretches Si–O symmetrically"}, {"frequency_cm-1": 932, "symmetry": "A1g", "relative_intensity": null, "raman_active": true, "kinetic_energy": "O 100%", "motion": "stretches Si–O symmetrically"}, {"frequency_cm-1": 966, "symmetry": "B1g", "relative_intensity": null, "raman_active": true, "kinetic_energy": "O 72%, Si 28%", "motion": "stretches Si–O antisymmetrically"}]}, "structure": {"origin_choice": 2, "cell": {"a": 5.586, "c": 12.716}, "sites": [["Sc", "8c", 0, 0, 0], ["Si", "4b", 0, 0.25, 0.375], ["O", "4a", 0, 0.75, 0.125], ["O", "16h", 0, 0.0025, 0.3062]], "relaxed_in": "r²SCAN", "starting_structure": "a calculated one from the Alexandria database"}, "ground_state": {"method": "r²SCAN", "program": "dft", "energy_above_hull_meV_per_atom": 65, "magnetic_order": "none"}, "notes_on_the_results": {"notes": ["The second strongest line, at 362 cm⁻¹, is 92% as strong as the strongest, so a small error could make them change places.", "The Born charges, as means over directions and each element's atoms, are 3.84 for Sc, 3.78 for Si and −2.29 for O. A line's dipole needn't follow from the mean Born charges, since their principal values run from −3.63 to −1.18 for O.", "The remaining notes are on the crystal's structure and ground state.", "Another structure of this formula, one from the Materials Project in space group C2/c, lies 49 meV per atom below the crystal."]}, "run_times": {"this_property": ["r²SCAN DFPT Γ-point phonons, permittivity and Born charges with their ground state (16 atoms, 75 k-points, further k-points of its own for the field's response): 30 s on 16 vCPUs (AMD EPYC)."]}}